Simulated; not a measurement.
{"formula": "YFe5Ga7", "space_group": "Imm2", "property": "magnetic ground state among collinear orders", "method": {"name": "r²SCAN", "program": "dft", "known_error": "On metals of V to Ni other than oxides and halides in our tests, it told rightly whether a magnet has a net moment or is an antiferromagnet in 82 of 96, made strong magnets' net moments 14% too large on average, and gave moments to 13 of 22 that have no magnetic order. Its competing phases and elements may have used any of our builds. Put on one zero, their energies agreed within 0.13 meV per atom in nine of ten, but about one magnetic run in fifty ended in another state."}, "notes": ["The moments are spins alone, and a site's is that within a sphere whose radius is about 0.4 of its atom's shortest bond.", "A label such as Fe1 counts that element's sites, in the structure's order.", "Moments that are too large can reverse the polarisation's sign, as they do in iron.", "In our tests r²SCAN made most magnetic metals' net moments too large, a few by over half. A weak moment can be several times too large, and even a large one may not be real."], "caution": "Some of these results are doubtful; see the notes after them.", "structure": {"cell": {"a": 5.05, "b": 8.661, "c": 8.686}, "sites": [["Y", "2a", 0, 0, 0], ["Fe", "2b", 0, 0.5, 0.2618], ["Fe", "8e", 0.2481, 0.2498, 0.7534], ["Ga", "2a", 0, 0, 0.3405], ["Ga", "2a", 0, 0, 0.6696], ["Ga", "2b", 0, 0.5, 0.7338], ["Ga", "4d", 0, 0.2924, 0.4972], ["Ga", "4d", 0, 0.3418, 0.01]], "relaxed_in": "r²SCAN", "starting_structure": "a calculated one from the Alexandria database"}, "values": {"magnetic_order": "ferromagnetic", "kind_of_order_is_decided_in_this_method": true, "net_moment_μB_per_formula_unit": 11.6, "magnetisation_T": 0.71, "site_moments_μB": {"Y": -0.1, "Fe1": 2.73, "Fe2": 2.48, "Ga1": -0.03, "Ga2": -0.04, "Ga3": -0.05, "Ga4": -0.06, "Ga5": -0.05}, "spin_polarisation_at_fermi_level_percent": -29, "list_of_orders": [{"order": "parallel spins", "energy_meV_per_magnetic_atom": 0}, {"order": "spins opposed in none of the Fe2–Fe2 pairs at 2.51 Å, none of the Fe1–Fe2 pairs at 2.51 Å, 1/4 of the Fe2–Fe2 pairs at 4.34 Å and half of the Fe1–Fe2 pairs at 4.95 Å", "energy_meV_per_magnetic_atom": 17.7}, {"order": "spins opposed in none of the Fe2–Fe2 pairs at 2.51 Å, none of the Fe1–Fe2 pairs at 2.51 Å, half of the Fe2–Fe2 pairs at 4.34 Å and all of the Fe1–Fe2 pairs at 4.95 Å", "energy_meV_per_magnetic_atom": 30}, {"order": "spins opposed in all of the Fe2–Fe2 pairs at 2.51 Å, none of the Fe1–Fe2 pairs at 2.51 Å, half of the Fe2–Fe2 pairs at 4.34 Å and half of the Fe1–Fe2 pairs at 4.95 Å", "energy_meV_per_magnetic_atom": 94}]}, "ground_state": {"method": "r²SCAN", "program": "dft", "energy_above_hull_meV_per_atom": 0}, "notes_on_the_results": {"notes": ["By their coarse meshes of k-points, the list's energies can be several meV off.", "The polarisation is averaged over about 0.1 eV, and is negative since it favours the minority spin.", "This is the lowest state found from 14 collinear starts. The list's distances and energies, per Fe, are from rougher runs with fewer k-points, on the structure relaxed from parallel spins. With the two compared states relaxed and with the full k-points, the best other state of short period (spins opposed in none of the Fe2–Fe2 pairs at 2.51 Å, none of Fe1–Fe2 at 2.51 Å, half of Fe2–Fe2 at 4.34 Å and all of Fe1–Fe2 at 4.95 Å) lies 26 meV per Fe higher. An order that turns over less often, as with two layers up and two down, or unevenly, as with one spin in four, lies closer to parallel spins, at +16.2 meV per Fe with the full k-points, but isn't counted as the best other state. The list leaves out further states, from +31 up."]}}